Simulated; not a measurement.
{"formula": "K3InC12O12F18", "space_group": "P-3", "property": "relaxed structure and formation energy", "method": {"name": "r²SCAN", "program": "dft", "known_error": "On oxides and halides in our tests, it missed measured formation enthalpies by 0.07 eV per atom and volumes by 1% on average. Its competing phases and elements may have used any of our builds. Put on one zero, their energies agreed within 0.13 meV per atom in nine of ten, but about one magnetic run in fifty ended in another state."}, "notes": ["The hull is built from a list of measured and predicted phases of these elements, in the same method. Most of those were relaxed by a learned potential and then loosely by DFT, which in a few left the potential's cell as it was.", "A label such as K1 counts that element's sites, in the structure's order.", "Our list of phases has no other structure of this formula, so none was compared.", "The relaxed crystal is itself among the listed phases, one from the Materials Project.", "The gap in r²SCAN is typically 20 to 30% too narrow, by our tests."], "structure": {"cell": {"a": 10.027, "c": 7.474}, "sites": [["K", "1a", 0, 0, 0], ["K", "2d", "1/3", "2/3", 0.4319], ["In", "1b", 0, 0, 0.5], ["C", "6g", 0.0506, 0.4019, 0.8092], ["C", "6g", 0.0719, 0.3136, 0.6511], ["O", "6g", 0.0357, 0.1768, 0.6925], ["O", "6g", 0.1153, 0.3805, 0.5078], ["F", "6g", 0.0781, 0.3599, 0.9687], ["F", "6g", 0.0964, 0.6268, 0.1887], ["F", "6g", 0.1421, 0.5544, 0.7929]], "relaxed_in": "r²SCAN", "before_relaxation": {"source": "a calculated one from the Materials Cloud three-dimensional crystals database, as copied in the data set Massive Atomic Diversity", "space_group": "P-3", "cell": {"a": 10.161, "c": 7.551}, "sites": [["K", "1a", 0, 0, 0], ["K", "2d", "1/3", "2/3", 0.4413], ["In", "1b", 0, 0, 0.5], ["C", "6g", 0.0478, 0.3947, 0.8104], ["C", "6g", 0.0751, 0.3108, 0.655], ["O", "6g", 0.0329, 0.1729, 0.6925], ["O", "6g", 0.1285, 0.382, 0.517], ["F", "6g", 0.0657, 0.3473, 0.971], ["F", "6g", 0.097, 0.6303, 0.1971], ["F", "6g", 0.1421, 0.5463, 0.8016]]}}, "values": {"formation_energy_eV_per_atom": -1.679, "energy_above_hull_meV_per_atom": 160, "cohesive_energy_eV_per_atom": 4.86, "band_gap_eV": 5.48, "gap_is_direct": true, "least_direct_gap_eV": 5.48, "density_g_per_cm3": 2.32, "volume_Å3_per_atom": 14.15, "magnetic_order": "none", "dimensions_of_bonding": 3, "is_polar": false, "nearest_neighbours_Å": {"C–O": 1.22, "C–F": 1.34, "In–O": 2.17, "K–O": 2.66}, "neighbours": {"K1": "6 O at 2.81 Å and 6 F at 3.30 Å", "K2": "3 O at 2.66 Å and 6 F (3 at 2.86 and 3 at 3.17 Å)", "In": "6 O at 2.17 Å [InO₆ octahedron, angles 81 to 99°]", "C1": "3 F (2 at 1.34 and 1 at 1.35 Å) and 1 C at 1.55 Å", "C2": "2 O at 1.22 and 1.27 Å (130° apart) and 1 C at 1.55 Å", "O1": "1 C at 1.27 Å, 1 In at 2.17 Å (C–O–In 124°) and 1 K at 2.81 Å", "O2": "1 C at 1.22 Å and 1 K at 2.66 Å", "F1 and F3": "1 C at 1.34 Å and 1 K at 3.17 to 3.30 Å", "F2": "1 C at 1.35 Å and 1 K at 2.86 Å"}, "shortest_distances_of_other_pairs_Å": {"K–In": 3.74}, "lowest_mixture_of_other_formulas": [{"formula": "CO2", "space_group": "Pa-3", "share_of_atoms": 0.391, "formation_energy_eV_per_atom": -1.365, "structure_is_from": "the Materials Project"}, {"formula": "CF4", "space_group": "C2/c", "share_of_atoms": 0.326, "formation_energy_eV_per_atom": -2.006, "structure_is_from": "the Materials Project"}, {"formula": "K3InF6", "space_group": "P2_1/c", "share_of_atoms": 0.217, "formation_energy_eV_per_atom": -2.995, "structure_is_from": "OQMD"}, {"formula": "C", "share_of_atoms": 0.065}], "energy_above_that_mixture_meV_per_atom": 160}, "notes_on_the_results": {"notes": ["DFT reaches this structure both by itself and after a learned potential has taken the relaxation's first steps. No distortion of lower symmetry was looked for, except any that an order of spins or orbitals brings, so the crystal may be unstable against one.", "The formation energy is relative to bcc K, tetragonal In, graphite, O₂ molecules and F₂ molecules.", "No moments survive from a start with parallel spins.", "The band gap is direct, at M."]}, "run_times": {"relaxation_and_ground_state": ["The learned potential PET-MAD, first guess at the structure, which DFT may not use (46 atoms): 20 s on 4 vCPUs (AMD EPYC).", "r²SCAN single point, 3 runs (46 atoms): from 14 s (80 k-points) to 16 s (18 k-points, spin-polarised) on 16 vCPUs (AMD EPYC), summing to 45 s.", "r²SCAN relaxation, 2 runs (46 atoms): 13 s (9 k-points, 7 steps) and 19 s (18 k-points, 8 steps) on 16 vCPUs (AMD EPYC).", "r²SCAN single point with band energies, 2 runs (46 atoms, 18 k-points): 10 s (bands at 10 k-points) and 15 s (bands at 20 k-points) on 16 vCPUs (AMD EPYC).", "Together these used 29 vCPU-minutes."]}}